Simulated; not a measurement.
{"formula": "Y2Mg3Cu4", "space_group": "C2/m", "property": "orbital make-up of the electronic states", "method": {"name": "r²SCAN, with Löwdin's projections of the states", "program": "our DFT code", "known_error": "In our tests on 61 crystals, our DFT code and VASP agreed within 0.05 eV on a centre and 1 point on a share nine times in ten, but another choice of orbitals often changes a share by 10 to 60% of itself, and typically moves a centre by 0.1 eV, or by 0.3 for an early metal's d and 0.7 for a metal's p."}, "notes": ["Our DFT code projects the states on free atoms' orbitals, made orthogonal by Löwdin's method, and our own script averages over energy, so counts and shares are approximate.", "A shell's centre is the mean energy of the middle 80% of its filled states, over all its element's atoms, and its marks are the means around their 10% and 90% points. Its count includes its share of the bonds, so a formally empty shell has one too.", "Energies are from the Fermi level, and states are counted down to −12 eV, or −17 for Y 4d. A shell may have gaps between its marks, so its centre is a mean and needn't be a level. Weight in a distant band can pull a mark far out, and the centre too.", "Densities of states are of both spins, and are converged to about 5%, except beside narrow peaks and in dips. Those at the Fermi level are averaged over about 0.1 eV, so beside a steep edge they take in its tail.", "The d shell of Y is wide enough to take in part of the neighbours' states, so its weight in the filled states and at the Fermi level can be too high."], "caution": "Some of these results are doubtful; see the notes after them.", "values": {"filled_shells": {"Y 4d": {"electrons_per_atom": 2.5, "centre_eV": -1.92, "lower_mark_eV": -4.3, "upper_mark_eV": -0.2}, "Cu 3d": {"electrons_per_atom": 9.8, "centre_eV": -3.3, "lower_mark_eV": -3.9, "upper_mark_eV": -2.7}}, "states_at_the_fermi_level_per_eV_per_atom": 0.49, "mean_states_per_eV_per_atom_in_ranges_from_the_fermi_level": {"−1.5 to 0 eV": 0.44, "−0.3 to 0 eV": 0.49, "0 to 0.3 eV": 0.55, "0 to 1.5 eV": 0.51}, "shares_at_the_fermi_level_percent": {"Y 4d": 50, "Cu 3d": 7, "the rest": 43}, "states_at_the_fermi_level_per_eV_per_atom_of_its_element": {"Y 4d": 1.1, "Cu 3d": 0.074}}, "structure": {"cell": {"a": 14.992, "b": 4.362, "c": 5.352, "beta": 100.47}, "sites": [["Y", "4i", 0.334, 0, 0.9062], ["Mg", "2a", 0, 0, 0], ["Mg", "4i", 0.1079, 0, 0.5642], ["Cu", "4i", 0.2644, 0, 0.3802], ["Cu", "4i", 0.4979, 0, 0.281]], "relaxed_in": "r²SCAN", "starting_structure": "a calculated one from the Alexandria database"}, "ground_state": {"method": "r²SCAN", "program": "our DFT code", "energy_above_hull_meV_per_atom": 57, "magnetic_order": "none"}, "notes_on_the_results": {"notes": ["Within 1.5 eV of the Fermi level the density of states, per eV and atom and averaged over about 0.1 eV, is highest (0.64) at +0.35 eV. Within 1.5 eV of the Fermi level it is lowest (0.35) at −1.15 eV.", "The rest of the states lies in shells that aren't named, such as most elements' outer s, or in no orbital, as between the atoms. At the Fermi level it is so large that the named shells are a poor description. Most metals' empty p shells aren't projected on, so their neighbours' counts and shares take in part of that weight."]}, "run_times": {"this_property": ["Our DFT code, r²SCAN single point with density of states (9 atoms, 567 k-points, 3,328-point k-mesh for the density of states): 55 s on 16 vCPUs (AMD EPYC)."]}}